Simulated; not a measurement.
{"formula": "CdThMo3O12", "space_group": "P6_3/m", "property": "orbital make-up of the electronic states", "method": {"name": "r²SCAN, with Löwdin's projections of the states", "program": "our DFT code", "known_error": "In our tests on 61 crystals, our DFT code and VASP agreed within 0.05 eV on a centre and 1 point on a share nine times in ten, but another choice of orbitals often changes a share by 10 to 60% of itself, and typically moves a centre by 0.1 eV, or by 0.3 for an early metal's d and 0.7 for a metal's p."}, "notes": ["Our DFT code projects the states on free atoms' orbitals, made orthogonal by Löwdin's method, and our own script averages over energy, so counts and shares are approximate.", "A shell's centre is the mean energy of the middle 80% of its filled states, over all its element's atoms, and its marks are the means around their 10% and 90% points. Its count includes its share of the bonds, so a formally empty shell has one too.", "What a shell has below the lowest energy that is counted, as in the 2s bands of N, O and F, is left out, so its count can be short.", "In our tests against measurement (in arXiv:1505.05245 and arXiv:2007.11150), r²SCAN put the d states of Zn and Cd 1.6 to 3.2 eV too high.", "Energies are from the valence-band top, and states are counted down to −12 eV, or −17 for Cd 4d. A shell may have gaps between its marks, so its centre is a mean and needn't be a level. Weight in a distant band can pull a mark far out, and the centre too.", "The shares of the highest filled and the lowest empty state are means over any states that are degenerate with them. Those within 0.3 eV can differ, since a flatter band nearby can outweigh that state.", "In reality the 5f states of Th are much changed by spin–orbit coupling and by correlation, which are left out, so their figures are only a rough guide.", "The rest of the states lies in shells that aren't named, such as most elements' outer s, or in no orbital, as between the atoms. Most metals' empty p shells aren't projected on, so their neighbours' counts and shares take in part of that weight.", "The d shell of Th is wide enough to take in part of the neighbours' states, so its weight in the filled states can be too high.", "The f shell of Th is empty in the free atom, so its count is mixed in from other states, and its weight in the filled states depends much on the projection.", "r²SCAN puts the empty f levels of Th too low, so their share of the lowest empty states can be too high.", "These states are calculated without spin–orbit coupling, which would split Th 5f and Th 6d.", "The remaining notes are on the crystal's structure and ground state.", "In a wide-gap oxide of Ti, V, Nb, Ta, Mo or W, the gap in r²SCAN is typically 0 to 15% below the measured edge of absorption, by our tests."], "structure": {"cell": {"a": 9.832, "c": 6.359}, "sites": [["Cd", "2b", 0, 0, 0], ["Th", "2c", "1/3", "2/3", 0.25], ["Mo", "6h", 0.3879, 0.0973, 0.25], ["O", "6h", 0.0487, 0.4887, 0.25], ["O", "6h", 0.1783, 0.0176, 0.25], ["O", "12i", 0.2152, 0.7478, 0.5255]], "relaxed_in": "r²SCAN", "starting_structure": "a measured one from the Crystallography Open Database"}, "values": {"filled_shells": {"Cd 4d": {"electrons_per_atom": 9.9, "centre_eV": -6.03, "lower_mark_eV": -6.4, "upper_mark_eV": -4.2}, "Th 6d": {"electrons_per_atom": 1.3, "centre_eV": -3.21, "lower_mark_eV": -4.3, "upper_mark_eV": -1.2}, "Th 5f": {"electrons_per_atom": 0.5, "centre_eV": -2.04, "lower_mark_eV": -3.8, "upper_mark_eV": -0.7}, "Mo 4d": {"electrons_per_atom": 3.4, "centre_eV": -3.53, "lower_mark_eV": -4.4, "upper_mark_eV": -2.4}, "O 2p": {"electrons_per_atom": 4.7, "centre_eV": -1.87, "lower_mark_eV": -4.1, "upper_mark_eV": -0.3}}, "shares_within_0.3_eV_of_the_valence_band_top_percent": {"O 2p": 97, "Cd 4d": 1, "Mo 4d": 1, "the rest": 2}, "shares_within_0.3_eV_of_the_conduction_band_bottom_percent": {"Mo 4d": 50, "O 2p": 26, "Th 5f": 7, "Th 6d": 5, "the rest": 13}, "shares_of_the_highest_filled_state_percent": {"O 2p": 97, "Cd 4d": 1, "the rest": 2}, "shares_of_the_lowest_empty_state_percent": {"Mo 4d": 46, "O 2p": 19, "Th 5f": 7, "Th 6d": 3, "the rest": 25}}, "ground_state": {"method": "r²SCAN", "program": "our DFT code", "energy_above_hull_meV_per_atom": 0, "magnetic_order": "none"}, "run_times": {"this_property": ["Our DFT code, r²SCAN single point with density of states (34 atoms, 36 k-points, 441-point k-mesh for the density of states): 59 s on 16 vCPUs (AMD EPYC)."]}}